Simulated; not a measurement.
{"reaction": "[Rh(H₂O)₆]³⁺ + SO₄²⁻ ⇌ [Rh(SO₄)(H₂O)₅]⁺ + H₂O", "what": "Binding of SO₄²⁻, to give Rh(III) with 1 × sulfate, at a net charge of +1", "ligand": {"name": "sulfate", "as_a_neutral_molecule": "H₂SO₄", "SMILES_without_its_movable_protons,_and_with_its_donors_numbered": "[O-:1]S([O-:2])(=[O:3])=[O:4]"}, "about": "An equilibrium in water at 25 °C and infinite dilution, of the sort that decides what wet etches, cleans and polishes dissolve and keep in solution. A complex here has one central atom, and is given in its lowest form found, with whatever number of bound waters that has. Ions and ligands are crossed to fill series, so many of these species would really precipitate, polymerise or react further, or form too slowly to be seen, and none of that is considered.", "series": ["Binding of SO₄²⁻, to give M(III) with 1 × sulfate, at a net charge of +1", "Binding of L, with a charge of −2, to give Rh(III) with 1 × L, at a net charge of +1", "Binding of SO₄²⁻, to give Rh(III) with n × sulfate, at a net charge of +3 − 2n"], "method": {"solvent": "There are two models of the water, both inside a continuum. The fuller one gives each solute 12 explicit outer waters, beyond any that are bound to its centre. The other has no outer waters. The continuum has no hydrogen bonds, and hydrates small or highly charged ions too weakly, so without outer waters a reaction that neutralises charge is often too favourable by many powers of ten.", "structures": "The learned potential OrbMol-v2, with a cheap continuum and corrections from DFT, searched the number of bound waters, the donors, the protons' places, the shape and the conformation. The lowest forms were then relaxed in B3LYP-D4 by PySCF, in C-PCM water with SMD's radii, with def2-SVP on H to F, def2-TZVP on heavier atoms (less the main groups' f functions), and diffuse functions on N, chalcogens and halogens. They were ranked by their free energy in ωB97M-V, the main method, less 8 kJ/mol for each bound water, which is our estimate of its gain from outer waters. The lowest was given outer waters, as were any close second and any likely form with one or two more bound waters, which may last only among outer ones. The lowest of those was then taken, by that method and the potential's vibrations, or by DFT's own where those were in doubt. It's used in every method. The model with no outer waters uses the form from which that cluster was begun, which needn't be its own lowest. Except under its clusters, a species is described below as it is with no outer waters.", "outer_waters": "The learned potential searched about 250 arrangements of the outer waters on that form, and B3LYP-D4 relaxed the whole of the likeliest cluster in which the solute keeps its protons and ligands. Its vibrations are from one-sided differences of DFT's forces, less the potential's estimate of their anharmonic error. A solute X has the chemical potential of X(H₂O)₁₂, less that of (H₂O)₁₂ at a twelfth of the liquid's concentration. One minimum so stands for the liquid's many arrangements. Bound waters may come off as it relaxes, which leaves more than 12 outer ones, and those further ones are subtracted at water's own chemical potential. The solute's conformation isn't searched again among the waters, so it may keep an inner hydrogen bond that they would really open. A free ligand, or an ion with only water's ligands, usually has the mean of two or three independent searches. Any CCSD(T) value with outer waters is ωB97M-V's, plus what CCSD(T) changes in the reaction without them, in which each proton is for this counted as H₃O⁺ less H₂O. There is none if a species has another form among the waters.", "free_energies": "All methods share the terms for nuclear motion: a rigid rotor with B3LYP-D4's unscaled harmonic vibrations, from differences of its forces, with Grimme's free-rotor entropy for modes under about 100 cm⁻¹. Small imaginary wavenumbers, which waters' nearly free turns often give, count as real. The terms include the spin's multiplicity and the symmetry number, which for a complex and its clusters is that of its donors on the nearest ideal polyhedron, halved if it's chiral and its ligand isn't. A linear complex has the whole molecule's, if that is larger. Other forms, conformers and orbital degeneracy aren't counted. Solutes are at 1 mol/L, and water is the pure liquid.", "energies": "Final energies are single points by PySCF, in the def2-TZVPD basis with density fitting, in SMD's continuum of water at 25 °C, with SMD18's radii for Br and I and at least 2 Å for each metal. Elements past Kr have def2's scalar-relativistic core potentials, and there is no other relativity, no spin–orbit coupling and no counterpoise correction. The second continuum is C-PCM, with 1.2 times the van der Waals radii (1.32 Å for H, and at least 2.4 Å for metals) and no surface tensions. The values in a vacuum are on the same structures. There most ions with two or more negative charges don't bind their last electrons, which only the basis holds in. CCSD(T) is a composite estimate of its basis limit in a vacuum, with ωB97M-V's solvation energy added: Hartree–Fock in quadruple zeta, MP2's correlation extrapolated from triple and quadruple zeta (both by PySCF), and Psi4's DLPNO-CCSD(T) less its local MP2 in triple zeta, with its normal cut-offs, but for a tight one on pairs and looser ones on triples. The bases are jun-cc-pV(n+d)Z for H, B to F and Al to Cl, cc-pwCVnZ for the d block, and aug-cc-pwCVnZ less its highest diffuse shell for the heavier p block, with core potentials from Cu on. The d block's outer cores and the heavier p block's d shells are correlated, and other cores are frozen. On 14 small reactions of ours, the local approximation was 0.014 eV (0.6% of their mean size) from canonical CCSD(T) on average, and at most 0.04 eV (3%), and bound every complex a little too weakly.", "water": "With outer waters, a water molecule's chemical potential is the step from (H₂O)₁₂ to (H₂O)₁₃, by the means of about 16 searches of each. Without them, it's that of one molecule in the continuum, at 55.34 mol/L.", "properties": "Charges, spins and Wiberg's bond orders are of ωB97M-V's orbitals in SMD, in intrinsic atomic orbitals that are built on the free atoms' Hartree–Fock orbitals. The frontier levels are that calculation's too, where the lowest empty one is often a diffuse state, and the dipole is about the centre of mass.", "tests": "Of 464 species that were searched again with twice the starts, 13 came out over 14 kJ/mol lower with outer waters, which is 2.5 powers of ten in a constant, and 13 as much higher. The largest fall was 25 kJ/mol. Of 925 searches of outer waters on ions that had several, 1 ended over 25 kJ/mol above their middle one, or the lower of two. Such a stray is left out, but wouldn't be noticed in a complex with a ligand, which nearly always has only one. In 189 reactions with no outer waters, ωB97M-V/def2-QZVPPD was 2.9 kJ/mol from the main method on average (4.2% of their free energies' mean size). In 189 reactions with no outer waters, ωB97M-V by Psi4 was 0.9 kJ/mol from the main method on average (1.3% of their free energies' mean size).", "runs": "The runs below include those on rival forms, whose warnings needn't apply to the forms that are used."}, "results": [{"model": "with 12 outer waters", "equation": "[Rh(H₂O)₆]³⁺ + SO₄²⁻ ⇌ [Rh(SO₄)(H₂O)₅]⁺ + H₂O", "known_error": "Against 553 binding constants that were measured, or follow from measured constants, ωB97M-V's values with 12 outer waters were 2.5 powers of ten off on average (50% of their mean size), with a mean error of +1.8. The other methods' average misses were: PBE0-D3(BJ) 3.3, r²SCAN-D4 2.9, CCSD(T) 2.5 (on 131). Between like-charged cases that differ only in the ion or the ligand, the 2741 changes were off by 67% of their measured mean size, and 92% of the 1754 of a power of ten or more had the right sign. Within one oxidation state, the 2708 changes were off by 67% of their measured mean size, and 92% of the 1736 of a power of ten or more had the right sign. The check of ωB97M-V, whose marks were 2 powers of ten, 50% and 85%, was missed. For the 270 with a ligand that we class, like this one, as binding by one donor, the mean error was +0.3, with a standard deviation of 1.9. For the 22 with this case's charges, the mean error was +1.6, with a standard deviation of 1.7. For the 24 with this ligand, the mean error was +0.9, with a standard deviation of 1.7. Too few have this ion to give an error for those.", "scatter": "Independent searches of one solute's outer waters scatter by about 6 kJ/mol, which here is a standard deviation of about 1.3 in the value.", "log₁₀ K of binding": {"ωB97M-V": 6.7, "PBE0-D3(BJ)": 8.5, "r²SCAN-D4": 7.9, "CCSD(T)": 9.9}, "agreement": "The 4 methods agree in sign, and span 3.2, or 48% of ωB97M-V's value. They share the structures and the model of the water, whose errors aren't in that spread."}, {"model": "with no outer waters", "equation": "[Rh(H₂O)₆]³⁺ + SO₄²⁻ ⇌ [Rh(SO₄)(H₂O)₅]⁺ + H₂O", "known_error": "Against 553 binding constants that were measured, or follow from measured constants, ωB97M-V's values with no outer waters were 9.3 powers of ten off on average (185% of their mean size), with a mean error of +9.3. The other methods' average misses were: PBE0-D3(BJ) 10.0, r²SCAN-D4 10.1, LC-ωPBE-D3(BJ) 10.4, CCSD(T) 9.1 (on 188). Between like-charged cases that differ only in the ion or the ligand, the 2741 changes were off by 121% of their measured mean size, and 93% of the 1754 of a power of ten or more had the right sign. Within one oxidation state, the 2708 changes were off by 120% of their measured mean size, and 93% of the 1736 of a power of ten or more had the right sign. The check of ωB97M-V, whose marks were 2 powers of ten, 50% and 85%, was missed. For the 270 with a ligand that we class, like this one, as binding by one donor, the mean error was +6.9, with a standard deviation of 5.1. For the 22 with this case's charges, the mean error was +14.4, with a standard deviation of 6.3. For the 24 with this ligand, the mean error was +8.6, with a standard deviation of 3.5. Too few have this ion to give an error for those.", "log₁₀ K of binding": {"ωB97M-V": 20.0, "PBE0-D3(BJ)": 21.9, "r²SCAN-D4": 23.1, "LC-ωPBE-D3(BJ)": 20.2, "CCSD(T)": 23.2}, "agreement": "The 5 methods agree in sign, and span 3.2, or 16% of ωB97M-V's value. They share the structures and the model of the water, whose errors aren't in that spread.", "in_another_continuum": {"ωB97M-V in C-PCM": 33.5}}], "free_energy's_parts_kJ_per_mol": {"ωB97M-V energy in a vacuum": -2554.4, "ωB97M-V SMD solvation": 2431.0, "B3LYP-D4 nuclear motion, with spin and symmetry": 9.0, "total with no outer waters": -114.4, "ωB97M-V change to the model with outer waters": 76.0, "total with 12 outer waters": -38.5}, "species": [{"species": "[Rh(H₂O)₆]³⁺", "spin": "singlet", "spins_tried": ["singlet"], "coordination_number": 6, "shape": "octahedral", "bonds_to_the_centre": [{"donor": "H₂O", "B3LYP-D4_lengths_Å": [2.039, 2.039, 2.04, 2.04, 2.041, 2.042], "ωB97M-V_bond_orders": [0.37, 0.37, 0.37, 0.37, 0.37, 0.37]}], "ωB97M-V_charges_e": {"Rh": 1.47, "H₂O, on average": 0.26}, "most_positive_proton": {"on": "O", "ωB97M-V_charge_e": 0.458, "B3LYP-D4_bond_length_Å": 0.976}, "ωB97M-V_levels_eV": {"highest filled": -11.937, "lowest empty": -0.807}, "ωB97M-V_dipole_D": 5.54, "ωB97M-V_SMD_solvation_energy_kJ_per_mol": -2022.3, "CCSD_T1_diagnostic": 0.0169, "B3LYP-D4_zero_point_energy_kJ_per_mol": 412.5, "symmetry_number": 24, "searched": {"relaxations by the learned potential": 264, "constitutions ranked by DFT": 4, "forms that DFT began to relax": 5}, "its_clusters_with_outer_waters": [{"hydrogen_bonds_given_to_the_outer_waters": 12, "hydrogen_bonds_taken_from_them": 3, "ωB97M-V_charge_on_them_e": 1.0, "B3LYP-D4_bonds_to_the_centre_Å": {"H₂O": [2.039, 2.041, 2.051, 2.056, 2.058, 2.059]}, "ωB97M-V_chemical_potential_less_that_with_no_outer_waters_kJ_per_mol": -100.4}, {"hydrogen_bonds_given_to_the_outer_waters": 12, "hydrogen_bonds_taken_from_them": 4, "ωB97M-V_charge_on_them_e": 0.99, "B3LYP-D4_bonds_to_the_centre_Å": {"H₂O": [2.039, 2.042, 2.045, 2.051, 2.061, 2.067]}, "ωB97M-V_chemical_potential_less_that_with_no_outer_waters_kJ_per_mol": -102.0}, {"hydrogen_bonds_given_to_the_outer_waters": 12, "hydrogen_bonds_taken_from_them": 3, "ωB97M-V_charge_on_them_e": 1.0, "B3LYP-D4_bonds_to_the_centre_Å": {"H₂O": [2.043, 2.046, 2.048, 2.051, 2.059, 2.06]}, "ωB97M-V_chemical_potential_less_that_with_no_outer_waters_kJ_per_mol": -105.0}]}, {"species": "SO₄²⁻", "spin": "singlet", "ωB97M-V_most_negative_donor's_charge_e": -1.14, "ωB97M-V_levels_eV": {"highest filled": -9.054, "lowest empty": 1.174}, "ωB97M-V_dipole_D": 0.01, "ωB97M-V_SMD_solvation_energy_kJ_per_mol": -984.4, "CCSD_T1_diagnostic": 0.0166, "B3LYP-D4_zero_point_energy_kJ_per_mol": 39.5, "symmetry_number": 12, "searched": {"relaxations by the learned potential": 176, "constitutions ranked by DFT": 1, "forms that DFT began to relax": 1}, "its_clusters_with_outer_waters": [{"hydrogen_bonds_given_to_the_outer_waters": 0, "hydrogen_bonds_taken_from_them": 10, "ωB97M-V_charge_on_them_e": -0.57, "ωB97M-V_chemical_potential_less_that_with_no_outer_waters_kJ_per_mol": -30.4}, {"hydrogen_bonds_given_to_the_outer_waters": 0, "hydrogen_bonds_taken_from_them": 9, "ωB97M-V_charge_on_them_e": -0.55, "ωB97M-V_chemical_potential_less_that_with_no_outer_waters_kJ_per_mol": -24.2}, {"hydrogen_bonds_given_to_the_outer_waters": 0, "hydrogen_bonds_taken_from_them": 10, "ωB97M-V_charge_on_them_e": -0.57, "ωB97M-V_chemical_potential_less_that_with_no_outer_waters_kJ_per_mol": -30.1}]}, {"species": "[Rh(SO₄)(H₂O)₅]⁺", "spin": "singlet", "spins_tried": ["singlet"], "coordination_number": 6, "shape": "octahedral", "opposite_each_other": ["H₂O and H₂O", "H₂O and H₂O", "H₂O and sulfuryl O of SO₄"], "bonds_to_the_centre": [{"donor": "sulfuryl O of SO₄", "B3LYP-D4_lengths_Å": [2.011], "ωB97M-V_bond_orders": [0.46]}, {"donor": "H₂O", "B3LYP-D4_lengths_Å": [2.039, 2.039, 2.052, 2.054, 2.077], "ωB97M-V_bond_orders": [0.39, 0.39, 0.35, 0.35, 0.31]}], "ωB97M-V_charges_e": {"Rh": 1.41, "SO₄": -1.43, "H₂O, on average": 0.2}, "most_positive_proton": {"on": "O", "ωB97M-V_charge_e": 0.453, "B3LYP-D4_bond_length_Å": 0.975}, "ωB97M-V_levels_eV": {"highest filled": -10.406, "lowest empty": -0.369}, "ωB97M-V_dipole_D": 26.26, "ωB97M-V_SMD_solvation_energy_kJ_per_mol": -544.9, "CCSD_T1_diagnostic": 0.0201, "B3LYP-D4_zero_point_energy_kJ_per_mol": 388.3, "symmetry_number": 4, "searched": {"relaxations by the learned potential": 220, "constitutions ranked by DFT": 13, "forms that DFT began to relax": 8}, "B3LYP-D4_harmonic_wavenumbers_cm⁻¹": "40 70 100 126 132 155 164 167 176 191 201 225 234 259 290 292 400 426 432 439 451 456 483 486 497 567 609 641 652 665 680 803 818 823 827 842 863 990 1016 1063 1108 1204 1587 1594 1596 1596 1604 3019 3042 3684 3686 3703 3732 3733 3754 3758 3773", "B3LYP-D4_atoms_Å": "Rh 0.000 0.000 0.000; O 0.783 0.187 3.318; S 1.252 -1.049 2.651; O 0.265 -1.333 1.482; O 2.585 -0.835 2.043; O 1.202 -2.213 3.515; O 2.006 0.284 -0.233; O -0.090 1.573 1.295; O -0.334 1.333 -1.557; O -2.026 -0.259 0.213; O 0.084 -1.582 -1.305; H 2.446 -0.130 0.574; H 2.353 -0.181 -1.016; H 0.504 2.299 1.028; H 0.237 1.238 2.188; H -1.222 1.253 -1.949; H 0.292 1.221 -2.296; H -2.456 0.506 0.638; H -2.231 -1.025 0.782; H -0.742 -1.701 -1.810; H 0.230 -2.421 -0.830", "its_clusters_with_outer_waters": [{"hydrogen_bonds_given_to_the_outer_waters": 8, "hydrogen_bonds_taken_from_them": 3, "ωB97M-V_charge_on_them_e": 0.63, "B3LYP-D4_bonds_to_the_centre_Å": {"sulfuryl O of SO₄": [2.026], "H₂O": [2.042, 2.045, 2.06, 2.061, 2.063]}, "ωB97M-V_chemical_potential_less_that_with_no_outer_waters_kJ_per_mol": -63.8}], "the_first_cluster's_B3LYP-D4_atoms_Å": "Rh 0.000 0.000 0.000; O 0.012 -0.055 3.482; S 1.007 -0.943 2.828; O 0.434 -1.337 1.459; O 2.277 -0.231 2.614; O 1.167 -2.204 3.553; O 1.856 0.839 0.152; O -0.612 1.442 1.315; O -0.425 1.325 -1.520; O -1.866 -0.862 -0.169; O 0.674 -1.475 -1.270; H 2.251 0.524 1.002; H 2.489 0.579 -0.607; H -1.567 1.743 1.167; H -0.555 1.065 2.229; H -1.250 1.045 -1.994; H 0.288 1.318 -2.230; H -2.538 -0.663 0.567; H -1.730 -1.850 -0.163; H 0.334 -1.365 -2.208; H 0.279 -2.320 -0.948; O -0.987 -3.789 2.586; H -0.160 -3.406 2.951; H -1.054 -4.678 2.967; O -1.011 -3.389 -0.148; H -0.971 -3.635 0.810; H -1.446 -4.126 -0.603; O -2.392 -1.538 3.744; H -1.585 -0.979 3.758; H -2.076 -2.397 3.394; O -0.292 -1.130 -3.723; H -0.391 -1.907 -4.293; H -1.199 -0.791 -3.543; O -5.960 -1.776 1.053; H -5.778 -2.626 0.621; H -6.522 -1.299 0.422; O -3.103 2.160 1.019; H -3.335 2.297 0.088; H -3.476 1.275 1.255; O 1.325 1.078 -3.477; H 1.357 1.772 -4.180; H 0.850 0.305 -3.850; O -2.521 0.066 -2.666; H -3.406 0.360 -2.929; H -2.611 -0.384 -1.798; O 3.369 0.280 -1.852; H 2.746 0.582 -2.556; H 4.139 0.893 -1.884; O -3.655 -0.412 1.648; H -4.485 -0.905 1.440; H -3.269 -0.820 2.470; O 5.565 1.959 -1.802; H 6.132 1.915 -2.589; H 5.322 2.896 -1.731; O 1.493 3.066 -5.350; H 1.562 2.742 -6.262; H 0.720 3.653 -5.358"}], "run_times": ["a search by a learned potential (OrbMol-v2, with a cheap continuum), with single points by B3LYP-D4 in C-PCM water in PySCF, 3 runs (3 to 19 atoms): 18 to 146 s each on 8 vCPUs (AMD EPYC).", "relaxation of the likeliest forms by B3LYP-D4 in C-PCM water, in PySCF, 2 runs (19 to 21 atoms): 352 to 1,218 s each on 8 vCPUs (AMD EPYC, Intel Xeon).", "a search by a learned potential (OrbMol-v2, with a cheap continuum), with single points and forces by B3LYP-D4 in C-PCM water in PySCF (19 atoms): 122 s on 8 vCPUs (AMD EPYC).", "relaxation of the likeliest forms by B3LYP-D4 in C-PCM water, in PySCF, 2 runs (3 to 5 atoms): 17 to 28 s each on 4 vCPUs (AMD EPYC).", "vibrations by B3LYP-D4 in C-PCM water, in PySCF, 2 runs (3 to 5 atoms): 5 to 33 s each on 4 vCPUs (AMD EPYC).", "def2-TZVPD single points in PySCF, in four functionals in SMD water, and in ωB97M-V also in C-PCM and a vacuum, 10 runs (3 to 21 atoms): 11 to 1,379 s each on 4 vCPUs (AMD EPYC, Intel Xeon).", "vibrations by B3LYP-D4 in C-PCM water, in PySCF, 2 runs (19 to 21 atoms): 204 to 633 s each on 16 vCPUs (AMD EPYC).", "a search of outer waters by a learned potential (OrbMol-v2, with a cheap continuum), 7 runs (41 to 57 atoms): 498 to 1,182 s each on 32 vCPUs (AMD EPYC, Intel Xeon).", "relaxation with outer waters by B3LYP-D4 in C-PCM water, in PySCF, 7 runs (41 to 57 atoms): 546 to 1,176 s each on 16 vCPUs (AMD EPYC, Intel Xeon).", "vibrations with outer waters by B3LYP-D4 in C-PCM water, in PySCF, 12 runs (41 to 57 atoms): 1,433 to 2,633 s each on 32 vCPUs (AMD EPYC, Intel Xeon).", "def2-TZVPD single points in PySCF, in three functionals in SMD water, 6 runs (41 to 55 atoms): 486 to 1,508 s each on 16 vCPUs (AMD EPYC).", "a search by a learned potential (OrbMol-v2, with a cheap continuum), with single points and forces by B3LYP-D4 in C-PCM water in PySCF (21 atoms): 388 s on 16 vCPUs (AMD EPYC).", "def2-TZVPD single points in PySCF, in three functionals in SMD water (57 atoms): 703 s on 32 vCPUs (AMD EPYC)."]}